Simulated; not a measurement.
{"series": "Cu in place of Al at the grain boundaries of NiAl (CsCl type)", "what_changes": "the boundary", "about": "These values are gathered from the members' own records, and the series may have further members that aren't given here. A pair of members is compared in the methods that have both. The methods disagree on it if two put it in opposite orders, each by more than any stated margin, and it's otherwise too close to tell if one is within that margin. Signs are counted likewise. A percentage is null where the mean size is within the margin. Agreement between methods doesn't show that they're right.", "quantities": [{"quantity": "segregation energy, in eV: the guest's lowest form at the boundary less its lowest in the bulk, so negative where it's bound", "methods_and_checks": ["r²SCAN relaxations, from a learned potential's search, with the other methods as single points on those structures, scaled to their own lattices. They're at 0 K, with one guest in a small periodic cell. A guest is kept to its named sort of site, in the bulk too, though it may prefer another. In our tests on 6 cases in conducting compounds, twice the area moved the lowest segregation energy by 0.03 eV on average (3% of the mean size, and at most 0.05 eV), and the change in the work of separation by 0.02 eV on average (2% of the mean size, and at most 0.03 eV). Harder searches on other potentials found a form over 0.05 eV lower, in the bulk or at the boundary, in 1 of 20 random cases, and on the faces in 1 of 20. The wider cells were of NiAl, RuAl and TiN, the searches were in those, ZrN and TaN, and neither had a silicide or an antisite. Too few measurements could be compared to pass or fail our segregation energies in conducting compounds. Against the only one, a loosely measured free energy in NiAl, r²SCAN bound the guest too strongly, by 438% of the measured size."], "members": [{"member": "Σ3 (112)[1-10] symmetric tilt boundary", "r²SCAN": -0.35, "PBEsol": -0.33, "RPBE": -0.31}, {"member": "Σ3 (111)[1-10] symmetric tilt boundary", "r²SCAN": -0.01, "PBEsol": 0.0, "RPBE": 0.02}, {"member": "Σ7 (321)[-111] symmetric tilt boundary", "r²SCAN": -0.37, "PBEsol": -0.36, "RPBE": -0.32}, {"member": "Σ5 (210)[001] symmetric tilt boundary", "r²SCAN": -0.13, "PBEsol": -0.08, "RPBE": -0.13}, {"member": "Σ9 (221)[1-10] symmetric tilt boundary", "r²SCAN": -0.12, "PBEsol": -0.1, "RPBE": -0.11}, {"member": "Σ5 (310)[001] symmetric tilt boundary", "r²SCAN": -0.52, "PBEsol": -0.51, "RPBE": -0.46}], "agreement": {"margin": 0.05, "all methods": {"on_each_member's_sign": {"agree": 5, "disagree": 0, "too_close_to_tell": 1}, "on_each_pair's_order": {"agree": 13, "disagree": 0, "too_close_to_tell": 2}}, "PBEsol against r²SCAN": {"on_each_member's_sign": {"agree": 5, "disagree": 0, "too_close_to_tell": 1}, "on_each_pair's_order": {"agree": 13, "disagree": 0, "too_close_to_tell": 2}, "mean_difference": 0.02, "mean_absolute_difference_as_percent_of_the_mean_size": 8.0, "mean_absolute_difference_in_changes_between_members_as_percent_of_their_mean_size": 6.8}, "RPBE against r²SCAN": {"on_each_member's_sign": {"agree": 5, "disagree": 0, "too_close_to_tell": 1}, "on_each_pair's_order": {"agree": 13, "disagree": 0, "too_close_to_tell": 2}, "mean_difference": 0.0317, "mean_absolute_difference_as_percent_of_the_mean_size": 12.7, "mean_absolute_difference_in_changes_between_members_as_percent_of_their_mean_size": 12.2}}}, {"quantity": "change in the ideal work of separation, in eV for each guest, when the boundary is parted into two free faces, with the guest in its lowest form on or just under either face", "methods_and_checks": ["r²SCAN relaxations, from a learned potential's search, with the other methods as single points on those structures, scaled to their own lattices. They're at 0 K, with one guest in a small periodic cell. A guest is kept to its named sort of site, in the bulk too, though it may prefer another. In our tests on 6 cases in conducting compounds, twice the area moved the lowest segregation energy by 0.03 eV on average (3% of the mean size, and at most 0.05 eV), and the change in the work of separation by 0.02 eV on average (2% of the mean size, and at most 0.03 eV). Harder searches on other potentials found a form over 0.05 eV lower, in the bulk or at the boundary, in 1 of 20 random cases, and on the faces in 1 of 20. The wider cells were of NiAl, RuAl and TiN, the searches were in those, ZrN and TaN, and neither had a silicide or an antisite. Too few measurements could be compared to pass or fail our changes to cohesion in conducting compounds. r²SCAN had the right sign for 0 of 2 guests that mechanical tests find to strengthen NiAl's boundaries, or for 2 of 2 with the guest left where the cut finds it. No other compound was checked."], "members": [{"member": "Σ3 (112)[1-10] symmetric tilt boundary", "r²SCAN": 0.2, "PBEsol": 0.25, "RPBE": 0.07}, {"member": "Σ3 (111)[1-10] symmetric tilt boundary", "note": "So its faces are metastable, and the value of a guest that disturbs them is unsure by up to about 0.7 eV.", "r²SCAN": -0.07, "PBEsol": -0.01, "RPBE": -0.25}, {"member": "Σ7 (321)[-111] symmetric tilt boundary", "r²SCAN": 0.4, "PBEsol": 0.44, "RPBE": 0.22}, {"member": "Σ5 (210)[001] symmetric tilt boundary", "note": "In r²SCAN, on the faces, the cell without the guest is magnetic, which may be an artefact.", "r²SCAN": -0.19, "PBEsol": -0.19, "RPBE": -0.29}, {"member": "Σ9 (221)[1-10] symmetric tilt boundary", "r²SCAN": -0.05, "PBEsol": 0.0, "RPBE": -0.2}, {"member": "Σ5 (310)[001] symmetric tilt boundary", "note": "In r²SCAN, on the faces, the cell without the guest is magnetic, which may be an artefact.", "r²SCAN": 0.23, "PBEsol": 0.26, "RPBE": 0.07}], "agreement": {"margin": 0.05, "all methods": {"on_each_member's_sign": {"agree": 4, "disagree": 0, "too_close_to_tell": 2}, "on_each_pair's_order": {"agree": 12, "disagree": 0, "too_close_to_tell": 3}}, "PBEsol against r²SCAN": {"on_each_member's_sign": {"agree": 4, "disagree": 0, "too_close_to_tell": 2}, "on_each_pair's_order": {"agree": 13, "disagree": 0, "too_close_to_tell": 2}, "mean_difference": 0.0383, "mean_absolute_difference_as_percent_of_the_mean_size": 20.2, "mean_absolute_difference_in_changes_between_members_as_percent_of_their_mean_size": 9.0}, "RPBE against r²SCAN": {"on_each_member's_sign": {"agree": 5, "disagree": 0, "too_close_to_tell": 1}, "on_each_pair's_order": {"agree": 12, "disagree": 0, "too_close_to_tell": 3}, "mean_difference": -0.15, "mean_absolute_difference_as_percent_of_the_mean_size": 78.9, "mean_absolute_difference_in_changes_between_members_as_percent_of_their_mean_size": 13.7}}}]}